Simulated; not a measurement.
{"film": "amorphous InGaZnO₄ of low density (4.75 g/cm³)", "defect": "an oxygen vacancy", "method": "Plane-wave PAW DFT in VASP 6.6.1, with the potentials In_d, Ga_d_GW, Zn, O and H, at 450 eV, in a periodic amorphous cell of about 72 metal atoms, made self-consistent at the one k-point (¼, ¼, ¼). Each run begins with a rough one in PBEsol, which in a charged cell gives a BRMIX warning, as it starts from neutral atoms. Every run is a single point at a structure that r²SCAN relaxed in our DFT code, in a cell that a learned potential had quenched. A defect's structure is a minimum from a search about one site. It needn't be the lowest there, nor its charge the stable one. The cell has one defect for about 100 O, and a uniform background cancels any charge. Its O are matched to the perfect film's by the least movement, which also names any vacant site, and a distance from the defect is from the nearest of that site and its H. The O K edge is the absorption of X-rays by one O's 1s electron, in the dipole approximation, as the mean of three polarisations. The cell is made self-consistent, without spin, with a whole 1s electron or half of one taken from that O and from the cell, in the meta-GGA r²SCAN or LAK. With that density held, the empty levels are found at four special k-points. A line's energy is its level, plus the cost in total energy of the whole hole in the same functional, plus one constant for each method, which puts crystalline ZnO's highest peak at 537.6 eV, the median of seven published spectra, which span 1.1 eV. Lines are Gaussians, 1 eV wide at half height, and there are no vibrations or excitations of a second electron. Everything is for 528 to 548 eV. The edge is where the cross-section first reaches 0.25 Mb, the mean energy is weighted by it, and a peak is a maximum that stands out by 3% of the highest. An initial-state shift is the depth of r²SCAN's 1s level with no hole, less the mean in the perfect cell. For that, the levels of the half of the atoms that lie furthest from the defect are aligned with the perfect cell's. The O is the hydroxyl's, or at a vacancy the one within 4 Å whose level the vacancy changes most, up or down. It's compared with the O at the same site of the perfect film. A film's spectrum would be the mean over all its O. The initial-state shifts aren't corrected for the charged defect's periodic images or background. In, Ga and Zn count as bonded to O within 2.65, 2.35 and 2.5 Å, and to H within 2.45, 2.2 and 2.25, and H to O within 1.3.", "film's_making": "The film is modelled by 8 cubic, periodic and stoichiometric cells of 168 atoms, with no surface and no hydrogen of their own. A learned potential cooled each from a melt, at 10 K/ps from 1,900 to 700 K, in a swollen box that it then released, which left it less dense, with wider voids. r²SCAN relaxed the cells to zero pressure, though a cube keeps a shear stress of about 1 GPa, and aged them: it put a vacancy (neutral, and +2) or a proton at each O, or a hydride beside each metal atom, relaxed, undid that and relaxed again, and kept any form that was over 0.04 eV lower with no O–O or metal–metal bond. A wider search can still find lower ones. A sputtered or ALD film isn't made so, and its structure may differ.", "known_errors": "At three sites in r²SCAN with a whole hole, a 3×3×3 mesh in place of the four k-points changed the cross-section by 1% on average, and moved the edge and peaks by at most 0.1 eV, though a faint peak can come or go. No larger cell was tried, and no second code has repeated a spectrum.", "lab_check": "Six measured peaks of crystalline β-Ga₂O₃, In₂O₃ and Mg(OH)₂ were compared with our nearest ones. On the scale that we had fixed beforehand, from the highest peaks of ZnO and MgO, r²SCAN's with a whole hole were 1.0 eV off on average, or 30% of the peaks' spacing, which misses our bar of 15%. That matched different peaks of MgO, so after seeing the spectra we set the scale here on ZnO alone. On it the miss is 0.5 eV (15%) with a whole hole in either functional, which is no fresh test. Half a hole does as well on the oxides, but gives no separate first peak in the hydroxide. The heights weren't checked, and we found no measured spectrum of a film like these or of a defect.", "series": "O K edges: oxygen vacancies in amorphous InGaZnO₄ of low density (4.75 g/cm³)", "cell": {"name": "cell 5, site 161", "atoms_with_no_defect": "In24 Ga24 Zn24 O96", "side_Å": 13.77, "film's_density_g/cm³": 4.75}, "charge": "+2", "metals_about_the_vacant_site_in_the_perfect_film": "In2Ga", "atoms_within_4_Å_of_the_defect_or_described_below,_by_their_numbers_in_this_cell,_xyz_in_Å": "the vacant site: 0.00 0.00 0.00; In 19: -1.50 -1.07 -0.17; O 113: -0.81 -0.54 1.83; O 161: 0.05 -1.38 -1.82; In 5: 1.19 0.03 2.18; Ga 41: 0.91 0.14 -2.58; O 77: -2.68 0.55 -0.73; O 102: 2.33 0.76 -1.67; O 109: 2.26 -1.53 1.32; O 139: 2.24 1.61 1.47; O 98: -0.57 1.09 -2.98; O 155: -0.94 -3.09 0.56; Ga 33: -2.07 1.70 -2.08; In 12: 3.54 1.43 -0.19; In 9: 1.15 -3.31 1.60; Ga 25: -1.31 -1.63 3.36", "O": "atom 161", "is": "the most changed O within 4 Å", "neighbours_(and_how_many_O_each_metal_has)": "Ga at 1.88 Å (4 O), Ga at 1.91 Å (4 O), In at 2.29 Å (5 O)", "from_the_defect_Å": 2.28, "in_the_perfect_film": "Ga at 1.83 Å (4 O), Ga at 1.87 Å (4 O), Zn at 2.06 Å (4 O)", "moved_from_there_Å": 0.81, "initial-state_shift_in_r²SCAN_eV": 0.76, "of_which_the_change_from_the_perfect_film_eV": 0.59, "absorption_in_the_perfect_film": {"cross-section_in_Mb_at_every_0.5_eV_from_528_eV": {"r²SCAN, whole hole": "0.00 0.00 0.00 0.00 0.00 0.00 0.01 0.04 0.15 0.35 0.51 0.64 0.85 1.15 1.29 1.19 0.96 0.80 0.80 0.85 0.78 0.63 0.57 0.59 0.62 0.59 0.52 0.50 0.47 0.40 0.35 0.32 0.32 0.33 0.34 0.34 0.32 0.29 0.28 0.27 0.27", "r²SCAN, half a hole": "0.00 0.00 0.00 0.00 0.00 0.01 0.03 0.08 0.17 0.28 0.36 0.45 0.66 0.91 1.08 1.17 1.14 1.10 1.09 1.11 1.02 0.80 0.73 0.78 0.85 0.81 0.76 0.72 0.63 0.54 0.45 0.42 0.41 0.41 0.42 0.40 0.38 0.34 0.31 0.30 0.31", "LAK, whole hole": "0.00 0.00 0.00 0.00 0.00 0.00 0.02 0.06 0.20 0.40 0.55 0.69 0.89 1.08 1.17 1.12 0.94 0.81 0.82 0.82 0.70 0.58 0.54 0.56 0.60 0.56 0.49 0.47 0.44 0.39 0.35 0.33 0.34 0.35 0.34 0.33 0.30 0.28 0.27 0.26 0.27"}, "peaks_in_eV_(and_Mb)": {"r²SCAN, whole hole": "535.0 (1.29), 537.5 (0.85), 540.0 (0.62)", "r²SCAN, half a hole": "535.6 (1.18), 540.1 (0.85)", "LAK, whole hole": "535.1 (1.18), 540.0 (0.60)"}, "edge_eV": {"r²SCAN, whole hole": 532.27, "r²SCAN, half a hole": 532.37, "LAK, whole hole": 532.13}, "mean_energy_eV": {"r²SCAN, whole hole": 538.45, "r²SCAN, half a hole": 538.94, "LAK, whole hole": 538.38}}, "absorption_with_the_defect": {"cross-section_in_Mb_at_every_0.5_eV_from_528_eV": {"r²SCAN, whole hole": "0.00 0.00 0.00 0.00 0.00 0.02 0.08 0.19 0.55 0.92 0.90 0.87 0.98 1.04 0.92 0.72 0.65 0.64 0.61 0.69 0.73 0.65 0.56 0.50 0.47 0.42 0.40 0.40 0.39 0.36 0.36 0.36 0.35 0.34 0.32 0.32 0.33 0.33 0.33 0.34 0.39", "r²SCAN, half a hole": "0.00 0.00 0.00 0.00 0.01 0.05 0.12 0.23 0.44 0.61 0.73 0.88 1.13 1.19 1.04 0.96 0.91 0.76 0.78 0.92 0.91 0.81 0.72 0.68 0.62 0.55 0.53 0.51 0.48 0.46 0.45 0.45 0.44 0.38 0.36 0.37 0.37 0.36 0.35 0.38 0.43", "LAK, whole hole": "0.00 0.00 0.00 0.00 0.00 0.04 0.09 0.22 0.63 0.92 0.87 0.86 0.96 0.98 0.84 0.68 0.67 0.64 0.61 0.70 0.68 0.58 0.52 0.49 0.46 0.41 0.39 0.38 0.37 0.34 0.35 0.37 0.37 0.35 0.31 0.31 0.32 0.32 0.32 0.33 0.39"}, "peaks_in_eV_(and_Mb)": {"r²SCAN, whole hole": "532.7 (0.95), 534.4 (1.04), 537.9 (0.74)", "r²SCAN, half a hole": "534.3 (1.20), 537.7 (0.94)", "LAK, whole hole": "532.6 (0.93), 534.3 (0.99), 537.7 (0.71)"}, "edge_eV": {"r²SCAN, whole hole": 531.63, "r²SCAN, half a hole": 531.55, "LAK, whole hole": 531.55}, "mean_energy_eV": {"r²SCAN, whole hole": 538.1, "r²SCAN, half a hole": 538.35, "LAK, whole hole": 538.05}}, "change_from_the_perfect_film_eV": {"edge": {"r²SCAN, whole hole": -0.64, "r²SCAN, half a hole": -0.82, "LAK, whole hole": -0.58}, "mean energy": {"r²SCAN, whole hole": -0.35, "r²SCAN, half a hole": -0.59, "LAK, whole hole": -0.33}}, "run_times": ["r²SCAN ground state, with core levels and field gradients, in VASP, 2 runs (167 to 168 atoms): 708 to 758 s each on 16 vCPUs (Intel Xeon).", "r²SCAN single point with a core hole, and its absorption at that density, in VASP, 2 runs (167 to 168 atoms): 3,516 to 4,518 s each on 16 vCPUs (AMD EPYC).", "r²SCAN single point with half a core hole, and its absorption at that density, in VASP, 2 runs (167 to 168 atoms): 2,848 to 3,412 s each on 16 vCPUs (AMD EPYC).", "LAK single point with a core hole, and its absorption at that density, in VASP, 2 runs (167 to 168 atoms): 2,588 to 4,750 s each on 16 vCPUs (AMD EPYC, Intel Xeon).", "LAK ground state, with core levels and field gradients, in VASP, 2 runs (167 to 168 atoms): 997 to 1,189 s each on 16 vCPUs (Intel Xeon)."]}